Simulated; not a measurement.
{"series": "Cu(vtms)* (vtms is vinyltrimethylsilane, SiC5H12), on the clean faces of conductors", "what_changes": "the face", "about": "These values are gathered from the members' own records, and the series may have further members that aren't given here. A pair of members is compared in the methods that have both. The methods disagree on it if two put it in opposite orders, each by more than any stated margin, and it's otherwise too close to tell if one is within that margin. Signs are counted likewise. A percentage is null where the mean size is within the margin. Agreement between methods doesn't show that they're right.", "quantities": [{"quantity": "the energy of Cu(solid) + 5 CH4(g) + SiH4(g) → Cu(vtms)* + 6 H2(g), in eV", "methods_and_checks": ["Plane-wave PAW DFT. rev-vdW-DF2 made the structures and vibrations, from starts that learned potentials proposed, and r²SCAN+rVV10, optB88-vdW and RPBE are single points on those structures. optB88-vdW is close kin to rev-vdW-DF2, so their agreement shows little, and RPBE has no dispersion, so it binds large fragments too weakly. A star marks what is adsorbed. Each fragment is alone in its cell on a clean face, where a film that grows is crowded and rough. Energies are electronic, with no zero-point energy unless they say so. Against 9 binding energies of H, O and small molecules on Ru, Rh and Ir, derived from measurements, the mean absolute error was 0.33 eV (29% of the mean size) in rev-vdW-DF2, 0.49 (43%) in r²SCAN+rVV10, 0.33 (29%) in optB88-vdW and 0.29 (25%) in RPBE. In rev-vdW-DF2, all of them were too strong. RPBE's error is mostly that of NH₃ and two alkanes, which it binds too weakly or not at all. In rev-vdW-DF2, 7 differences between them of over 0.2 eV (0.61 on average) were 25% off, and 100% had the right sign. So rev-vdW-DF2 missed our pass mark (0.2 eV and 25%, with differences under 50% off and 85% right in sign). Trends between faces are barely tested. No measured case had a halogen, a precursor or a large ligand, or was on Mo or a compound. In all 26 whole reactions that were checked against tabulated enthalpies (of metal halides, carbonyls and RuO₄), all four methods put the way from the gaseous precursor to the film too far uphill, by a mean 1.6 to 1.9 eV a molecule (47% to 57% of the mean size). Their spread doesn't show this error, and how it's shared among the steps is unknown."], "members": [{"member": "Cu(111)", "rev-vdW-DF2": 2.63, "r²SCAN+rVV10": 2.81, "optB88-vdW": 2.45, "RPBE": 3.86}, {"member": "η₂-CuAl(001)", "rev-vdW-DF2": 2.15, "r²SCAN+rVV10": 2.39, "optB88-vdW": 2.02, "RPBE": 3.59}, {"member": "θ-CuAl₂(001)", "rev-vdW-DF2": 2.26, "r²SCAN+rVV10": 2.53, "optB88-vdW": 2.16, "RPBE": 3.49}, {"member": "θ-CuAl₂(101)", "rev-vdW-DF2": 2.29, "r²SCAN+rVV10": 2.37, "optB88-vdW": 2.25, "RPBE": 3.72}], "agreement": {"margin": 0.05, "all methods but RPBE": {"on_each_member's_sign": {"agree": 4, "disagree": 0}, "on_each_pair's_order": {"agree": 4, "disagree": 1, "too_close_to_tell": 1}}, "all methods": {"on_each_member's_sign": {"agree": 4, "disagree": 0}, "on_each_pair's_order": {"agree": 3, "disagree": 2, "too_close_to_tell": 1}}, "r²SCAN+rVV10 against rev-vdW-DF2": {"on_each_member's_sign": {"agree": 4, "disagree": 0}, "on_each_pair's_order": {"agree": 4, "disagree": 0, "too_close_to_tell": 2}, "mean_difference": 0.193, "mean_absolute_difference_as_percent_of_the_mean_size": 8.3, "mean_absolute_difference_in_changes_between_members_as_percent_of_their_mean_size": 42.9}, "optB88-vdW against rev-vdW-DF2": {"on_each_member's_sign": {"agree": 4, "disagree": 0}, "on_each_pair's_order": {"agree": 5, "disagree": 0, "too_close_to_tell": 1}, "mean_difference": -0.112, "mean_absolute_difference_as_percent_of_the_mean_size": 4.8, "mean_absolute_difference_in_changes_between_members_as_percent_of_their_mean_size": 30.6}, "RPBE against rev-vdW-DF2": {"on_each_member's_sign": {"agree": 4, "disagree": 0}, "on_each_pair's_order": {"agree": 4, "disagree": 1, "too_close_to_tell": 1}, "mean_difference": 1.33, "mean_absolute_difference_as_percent_of_the_mean_size": 57.1, "mean_absolute_difference_in_changes_between_members_as_percent_of_their_mean_size": 56.5}}}]}